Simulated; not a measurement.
{"formula": "AgCu2TaS4", "space_group": "P-42m", "property": "refractive index and optical absorption", "method": {"name": "r²SCAN by independent particles, moved to HSE06's gap, without excitons, local fields, phonons or spin–orbit coupling", "program": "dft", "known_error": "In our tests on 54 crystals with direct gaps over 1.2 eV, it missed the refractive index measured below the gap by 3% on average, while Abbe numbers were about a quarter too high, and absorption near the edge was often only half the measured."}, "notes": ["The onsets share the error of HSE06's gap. In our tests on nine compounds of Cu with an early transition metal, HSE06 was usually too wide, by 0.3 eV on average, and in two such oxides of Ag it was within 0.25.", "The remaining notes are on the crystal's structure and ground state.", "r²SCAN puts Cu's and Ag's filled d levels too high, so such a compound's gap is typically 0.6 to 1.1 eV too narrow, and can close."], "structure": {"cell": {"a": 5.536, "c": 5.982}, "sites": [["Ag", "1a", 0, 0, 0], ["Cu", "2f", 0.5, 0, 0.5], ["Ta", "1c", 0, 0, 0.5], ["S", "4n", 0.2467, 0.2467, 0.287]], "relaxed_in": "r²SCAN", "starting_structure": "a calculated one, made by putting other elements into a structure from the Materials Project or the Crystallography Open Database and relaxing it with the learned potential PET-OMat"}, "values": {"refractive_index_at_long_wavelengths": 2.38, "electronic_permittivity": 5.68, "refractive_index_at_589_nm": 2.53, "refractive_index_at_589_nm_by_polarisation": {"across c": 2.58, "along c": 2.45}, "birefringence_at_long_wavelengths": 0.095, "birefringence_at_589_nm": 0.129, "abbe_number": 12, "onset_of_direct_absorption_at_1_per_μm_eV": 3.36, "onset_above_band_gap_eV": 0.58, "onset_of_direct_absorption_at_10_per_μm_eV": 3.53, "direct_absorption_at_589_nm_per_μm": 0, "efficiency_of_an_ideal_solar_cell_0.5_μm_thick_by_direct_absorption_percent": 1.5}, "ground_state": {"method": "r²SCAN", "program": "dft", "energy_above_hull_meV_per_atom": 0, "magnetic_order": "none"}, "notes_on_the_results": {"notes": ["Every transition is moved up by 0.85 eV, which makes the least direct gap 3.36 eV, as in HSE06. The band gap in HSE06 is 2.78 eV, and without phonons nothing is absorbed between the two.", "The transition across r²SCAN's least direct gap, at A, is weak: its Kane energy 2|p|²/m is 0.60 eV, as a mean over polarisations (0.90 across c and 0.00 along c). That is summed over the 2 transitions within about 0.03 eV of the lowest. The first transition at that point whose mean Kane energy is 1 eV or more lies 0.62 eV higher.", "Some polarisation reaches 1 per μm at 3.36 eV, and at 3.46 eV all of them do, a spread of 0.10 eV. By axis, it is first reached at 3.36 eV across c and 3.46 eV along c.", "Up to 10 eV, the mean ε₂, smoothed, has peaks of 9.3 at 4.4 eV, 9.0 at 4.9 eV and 5.9 at 7.5 eV.", "Sunlight (AM1.5G) offers 3.3 mA/cm² above the band gap of 2.78 eV, of which a film 500 nm thick on a mirror, with no reflection at its front, absorbs 0.7 by direct transitions. With only the radiative loss of a perfect absorber with that gap, a film's efficiency would be 1.5%. With so indirect a gap a real film also absorbs with a phonon's help, as silicon does, and could be far more efficient."]}, "run_times": {"this_property": ["HSE06 single point with band energies (8 atoms, 54 k-points, bands at 7 k-points): 15 s on 16 vCPUs (AMD EPYC).", "r²SCAN single point with independent-particle optics, 2 runs (8 atoms, 5×5×5 k-mesh): 8 s (1 k-point for the optics, 21 empty bands) and 63 s (40 empty bands) on 4 vCPUs (AMD EPYC).", "Together these used 8.7 vCPU-minutes."]}}